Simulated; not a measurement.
{"formula": "CsGdZnSe3", "space_group": "Cmcm", "property": "phonon spectrum", "method": {"name": "harmonic phonons by finite displacements in r²SCAN+rVV10", "program": "The DFT code for the forces and phonopy 4.13 for the interpolation, with our own scripts for the force constants and sums", "known_error": "In our tests of r²SCAN on magnetic insulators, mostly with a U, the highest optical frequency at Γ, without any longitudinal shift, was typically 1% from the measured one and at worst 35% (17 crystals), and the entropy, which lacks the spins' part, up to 22% too low (4)."}, "notes": ["The force constants are from frozen waves at 8 distinct wavevectors, on a superlattice that is at least 8 Å across.", "Its magnetic state has less symmetry than its space group, as has any distortion that comes with it, which can split modes, and where it makes two kinds of one named point, the softer is listed.", "The LO–TO splitting is from Born charges and ε∞ found by perturbation theory with PBEsol, on the crystal as relaxed in PBEsol, so the longitudinal modes and the highest frequency are less sure than the rest.", "The optical frequencies at Γ are without the shift of the longitudinal modes.", "On a superlattice under 10 Å across the displacements may be off by 5% or more, since it has few of the long waves on which they rest.", "The sums over the modes are given whether or not the crystal survives to each temperature, and leave out anharmonicity, thermal expansion and the spins' part.", "An instability between the calculated wavevectors could be missed, as could a weak one to a uniform strain.", "The Debye temperature is that of a Debye spectrum with the same mean frequency, and can lie far from the usual one, which rests on the sound waves.", "The dispersion's lines are in the reciprocal axes of the conventional cell, and run from Γ up to the wave that doubles the primitive cell. A point with * is interpolated, which is least sure for the lowest branches, and can make a real mode imaginary. At ζ = 0 the longitudinal modes have their shift for that direction. On a superlattice under 10 Å across, a low mode with * can be off by half or more, as one was in our test of HfVGe. The moments make some equivalent directions unlike. Each line is only one of those, and its indices don't say which.", "Wavevectors q are in the reciprocal axes of the conventional cell. After ≡ comes the shortest equivalent one.", "The remaining notes are on the crystal's structure and ground state.", "The gap in r²SCAN+rVV10 is typically 20 to 30% too narrow, by our tests.", "r²SCAN+rVV10 can choose the wrong magnetic order, or give one to a crystal that really has none."], "values": {"has_imaginary_modes": false, "highest_frequency_cm-1": 240, "optical_frequencies_at_gamma_cm-1": [35, 47, 50, 51, 52, 58, 62, 76, 76, 80, 81, 83, 83, 97, 113, 126, 129, 130, 130, 145, 145, 146, 149, 156, 163, 164, 172, 174, 189, 195, 216, 231, 233], "highest_longitudinal_frequency_at_gamma_cm-1": 240, "frequencies_at_zone_boundary_cm-1": {"q = (1, 0, 0) ≡ (0, 1, 0)": [19, 28, 28, 41, 41, 50, 50, 52, 57, 62, 67, 73, 79, 83, 83, 83, 97, 116, 126, 129, 130, 130, 145, 145, 147, 150, 158, 163, 167, 173, 175, 188, 196, 226, 229, 235], "q = (0, 0, 1/2)": [20, 20, 30, 30, 45, 45, 57, 57, 65, 65, 72, 72, 80, 80, 80, 80, 106, 106, 128, 128, 130, 130, 146, 146, 148, 148, 164, 164, 167, 167, 197, 197, 205, 205, 240, 240], "q = (1, 0, 1/2) ≡ (0, 1, 1/2)": [29, 29, 40, 40, 51, 51, 51, 51, 59, 59, 68, 68, 79, 79, 79, 79, 107, 107, 128, 128, 130, 130, 146, 146, 148, 148, 163, 163, 168, 168, 191, 191, 207, 207, 236, 236], "q = (1/2, 1/2, 0)": [40, 41, 50, 57, 60, 62, 67, 68, 70, 71, 76, 78, 88, 94, 103, 105, 110, 111, 128, 137, 143, 144, 148, 151, 157, 157, 162, 164, 164, 170, 181, 184, 185, 191, 224, 233], "q = (1/2, 1/2, 1/2)": [40, 40, 55, 55, 63, 63, 67, 67, 76, 76, 79, 79, 83, 83, 105, 105, 110, 110, 131, 131, 145, 145, 152, 152, 154, 154, 161, 161, 167, 167, 186, 186, 187, 187, 229, 229]}, "dispersion_cm-1": {"(ζ, 0, 0)": {"ζ = 0": [0, 0, 0, 35, 47, 50, 51, 52, 58, 62, 76, 77, 80, 81, 83, 83, 97, 113, 126, 129, 130, 144, 145, 145, 149, 156, 163, 164, 172, 174, 189, 189, 195, 216, 231, 233], "ζ = 1/2*": [40, 41, 51, 57, 59, 62, 65, 69, 70, 71, 77, 78, 88, 94, 103, 106, 109, 111, 128, 137, 143, 144, 149, 151, 157, 157, 161, 164, 165, 170, 181, 184, 185, 191, 224, 232], "ζ = 1": [19, 28, 28, 41, 41, 50, 50, 52, 57, 62, 67, 73, 79, 83, 83, 83, 97, 116, 126, 129, 130, 130, 145, 145, 147, 150, 158, 163, 167, 173, 175, 188, 196, 226, 229, 235]}, "(0, ζ, 0)": {"ζ = 0": [0, 0, 0, 35, 47, 50, 51, 52, 58, 62, 76, 78, 80, 83, 83, 92, 97, 113, 126, 129, 130, 130, 145, 145, 146, 149, 156, 163, 164, 172, 180, 189, 195, 225, 231, 233], "ζ = 1/2*": [13, 18, 27, 32, 45, 48, 52, 53, 55, 65, 70, 75, 82, 83, 83, 87, 97, 114, 126, 129, 130, 130, 145, 145, 146, 150, 156, 163, 166, 173, 178, 189, 195, 225, 230, 234], "ζ = 1": [19, 28, 28, 41, 41, 50, 50, 52, 57, 62, 67, 73, 79, 83, 83, 83, 97, 116, 126, 129, 130, 130, 145, 145, 147, 150, 158, 163, 167, 173, 175, 188, 196, 226, 229, 235]}, "(0, 0, ζ)": {"ζ = 0": [0, 0, 0, 35, 47, 50, 51, 52, 58, 63, 76, 77, 80, 81, 83, 83, 104, 113, 126, 129, 130, 130, 145, 145, 146, 156, 158, 163, 164, 174, 189, 195, 200, 216, 233, 240], "ζ = 1/4*": [10, 16, 25, 34, 41, 49, 53, 55, 58, 66, 75, 77, 79, 80, 81, 82, 104, 110, 127, 129, 130, 130, 145, 146, 146, 152, 162, 163, 165, 172, 192, 196, 201, 212, 236, 240], "ζ = 1/2": [20, 20, 30, 30, 45, 45, 57, 57, 65, 65, 72, 72, 80, 80, 80, 80, 106, 106, 128, 128, 130, 130, 146, 146, 148, 148, 164, 164, 167, 167, 197, 197, 205, 205, 240, 240]}}, "density_of_states": {"bin_width_cm-1": 20, "percent_of_modes": [0, 5, 12, 17, 8, 7, 8, 15, 10, 8, 2, 6, 0]}, "mean_frequency_cm-1": 119, "mean_frequency_by_element_cm-1": {"Cs": 57, "Gd": 104, "Zn": 140, "Se": 137}, "debye_temperature_of_the_mean_frequency_K": 228, "widest_gap_cm-1": 10, "branch_groups": [{"branches": 18, "range_cm-1": [0, 116], "kinetic_energy_percent": {"Cs": 33, "Se": 29, "Gd": 23, "Zn": 16}}, {"branches": 18, "range_cm-1": [126, 240], "kinetic_energy_percent": {"Se": 71, "Zn": 18, "Gd": 11}}], "zero_point_energy_meV_per_atom": 22.1, "vibrational_free_energy_meV_per_atom": {"50 K": 21, "100 K": 14, "200 K": -13, "298 K": -52, "600 K": -215, "1000 K": -491}, "vibrational_entropy_J_per_K_mol_atoms": {"50 K": 7.4, "100 K": 18.2, "200 K": 33.1, "298 K": 42.6, "600 K": 59.7, "1000 K": 72.4}, "isochoric_heat_capacity_J_per_K_mol_atoms": {"50 K": 11.5, "100 K": 19.2, "200 K": 23.2, "298 K": 24.1, "600 K": 24.7, "1000 K": 24.9}, "isochoric_specific_heat_at_298_K_J_per_g_K": 0.244, "mean_on_site_force_constant_N_per_m": {"Cs": 28, "Gd": 122, "Zn": 92, "Se": 98}, "rms_displacement_along_one_axis_at_298_K_Å": {"Cs": 0.15, "Gd": 0.102, "Zn": 0.118, "Se": 0.105}, "rms_displacement_along_one_axis_at_0_K_Å": {"Cs": 0.05, "Gd": 0.037, "Zn": 0.049, "Se": 0.044}, "rms_displacement_by_axis_at_298_K_Å": {"Cs": {"a": 0.133, "b": 0.129, "c": 0.184}, "Gd": {"a": 0.088, "b": 0.123, "c": 0.091}, "Zn": {"a": 0.116, "b": 0.133, "c": 0.102}, "Se": {"a": 0.1, "b": 0.112, "c": 0.103}}}, "structure": {"cell": {"a": 4.159, "b": 15.771, "c": 10.997}, "sites": [["Cs", "4c", 0, 0.2592, 0.25], ["Gd", "4a", 0, 0, 0], ["Zn", "4c", 0, 0.5407, 0.25], ["Se", "4c", 0, 0.9459, 0.25], ["Se", "8f", 0, 0.38, 0.5608]], "relaxed_in": "r²SCAN+rVV10", "starting_structure": "a measured one from the Crystallography Open Database"}, "ground_state": {"method": "r²SCAN+rVV10", "program": "dft", "energy_above_hull_meV_per_atom": 0, "magnetic_order": "antiferromagnetic"}, "notes_on_the_results": {"notes": ["The zone's boundary is listed only where a wave doubles the cell. The softest mode there has 45% of its kinetic energy on Se, 34% on Gd and 12% on Zn, and moves the atoms mostly along c.", "The forces are those of its calculated antiferromagnetic order at 0 K."]}, "run_times": {"this_property": ["r²SCAN+rVV10 single point, 97 runs (spin-polarised): from 22 s (24 atoms, 24 k-points) to 80 s (48 atoms, 12 k-points) on 16 vCPUs (AMD EPYC), summing to 78 min.", "PBEsol single point (24 atoms, 16 k-points, spin-polarised): 26 s on 4 vCPUs (AMD EPYC).", "PBEsol single point (24 atoms, 60 k-points, spin-polarised): 26 s on 16 vCPUs (AMD EPYC).", "PBEsol relaxation (24 atoms, 16 k-points, spin-polarised, 5 steps): 20 s on 16 vCPUs (AMD EPYC).", "PBEsol single point with band energies, 2 runs (24 atoms, 60 k-points, spin-polarised): 44 s (bands at 21 k-points) and 61 s (bands at 51 k-points) on 16 vCPUs (AMD EPYC).", "PBEsol DFPT permittivity and Born charges with their ground state (24 atoms, 24 k-points, further k-points of its own for the field's response, spin-polarised): 3.4 min on 16 vCPUs (AMD EPYC).", "phonopy, phonon spectrum and thermal properties from given force constants (12 atoms): 8 s on 4 vCPUs (Intel Xeon).", "phonopy, phonon density of states from given force constants (12 atoms): 4 s on 4 vCPUs (Intel Xeon).", "phonopy, phonon dispersion from given force constants (12 atoms): 2 s on 4 vCPUs (Intel Xeon).", "Together these used 22 vCPU-hours."]}}